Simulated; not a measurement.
{"formula": "C13H15NO6", "space_group": "P-1", "property": "Bader charges", "method": {"name": "r²SCAN+rVV10, with Bader's analysis of the density", "program": "our DFT code", "known_error": "In our tests on over 100 crystals, our DFT code's and VASP's mean charges of an element differed by 0.01 e in the median, and by about 0.3 e at most, in perchlorates, where our DFT code's match a calculation with all the electrons."}, "notes": ["Sites are numbered by element in the order of the structure's list, and are given only where an element's atoms differ by 0.05 e or more.", "A Bader charge is not an oxidation state: in a salt it's usually smaller, and in an alloy it also counts how the atoms share the space.", "Our own script averages the atoms' charges, and gives any maximum of the density on a bond between two like atoms of a non-metal or metalloid to those atoms.", "The remaining notes are on the crystal's structure and ground state.", "In a crystal of molecules, the gap in r²SCAN+rVV10 was typically 35 to 45% narrower than by G₀W₀ in our tests."], "structure": {"cell": {"a": 5.433, "b": 11.339, "c": 11.871, "alpha": 63.13, "beta": 77.48, "gamma": 85.05}, "sites": [["C", "2i", 0.0262, 0.3442, 0.4764], ["C", "2i", 0.1274, 0.3436, 0.3507], ["C", "2i", 0.2223, 0.6522, 0.4833], ["C", "2i", 0.2174, 0.0665, 0.2741], ["C", "2i", 0.2486, 0.1858, 0.0342], ["C", "2i", 0.2822, 0.3283, 0.0119], ["C", "2i", 0.3312, 0.6511, 0.3589], ["C", "2i", 0.3192, 0.9855, 0.3812], ["C", "2i", 0.3224, 0.056, 0.7553], ["C", "2i", 0.3468, 0.0887, 0.1509], ["C", "2i", 0.4235, 0.9736, 0.8627], ["C", "2i", 0.4448, 0.6448, 0.9921], ["C", "2i", 0.4502, 0.0752, 0.6333], ["H", "2i", 0.0176, 0.4074, 0.8939], ["H", "2i", 0.0384, 0.1147, 0.285], ["H", "2i", 0.0472, 0.169, 0.0456], ["H", "2i", 0.1583, 0.341, 0.5345], ["H", "2i", 0.1446, 0.1051, 0.7663], ["H", "2i", 0.1596, 0.3451, 0.089], ["H", "2i", 0.2346, 0.5172, 0.8701], ["H", "2i", 0.2196, 0.9688, 0.477], ["H", "2i", 0.2489, 0.6704, 0.2031], ["H", "2i", 0.3127, 0.4075, 0.8105], ["H", "2i", 0.3524, 0.6453, 0.5434], ["H", "2i", 0.3231, 0.9563, 0.9587], ["H", "2i", 0.349, 0.1761, 0.9483], ["H", "2i", 0.373, 0.138, 0.5489], ["H", "2i", 0.4404, 0.3327, 0.2428], ["O", "2i", -0.0035, 0.3508, 0.2763], ["O", "2i", 0.1738, 0.6885, 0.2788], ["O", "2i", 0.2874, 0.6257, 0.0943], ["O", "2i", 0.3759, 0.332, 0.3292], ["O", "2i", 0.3885, 0.6447, 0.8955], ["O", "2i", 0.4515, 0.3832, 0.666], ["N", "2i", 0.2091, 0.421, 0.8882]], "relaxed_in": "r²SCAN+rVV10", "starting_structure": "a measured one from the Crystallography Open Database"}, "values": {"mean_charges_e": {"C": 0.39, "H": 0.24, "O": -1.25, "N": -1.17}, "charges_of_unlike_sites_e": {"C1": -0.03, "C2": 1.67, "C3": -0.01, "C4": -0.04, "C5": 0.01, "C6": 0.3, "C7": 1.66, "C8": -0.04, "C9": -0.04, "C10": -0.03, "C11": -0.06, "C12": 1.75, "C13": -0.04, "H1": 0.53, "H2": 0.07, "H3": 0.05, "H4": 0.12, "H5": 0.07, "H6": 0.11, "H7": 0.5, "H8": 0.04, "H9": 0.66, "H10": 0.51, "H11": 0.14, "H12": 0.03, "H13": 0.03, "H14": 0.06, "H15": 0.66, "O1": -1.24, "O2": -1.23, "O3": -1.28, "O4": -1.22, "O5": -1.28, "O6": -1.23}, "mean_basin_volumes_Å3": {"C": 9.3, "H": 5.0, "O": 17.1, "N": 12.5}}, "ground_state": {"method": "r²SCAN+rVV10", "program": "our DFT code", "energy_above_hull_meV_per_atom": 164, "magnetic_order": "none"}, "notes_on_the_results": {"notes": ["The basins leave out 2% of the cell, where the density is under 0.001 electrons per bohr³.", "The remaining notes are on the crystal's structure and ground state.", "Its volume ends 6% smaller than in the measured structure from which it began. The calculation leaves out thermal and zero-point expansion."]}, "run_times": {"this_property": ["Our DFT code, r²SCAN+rVV10 single point with Bader charges (70 atoms, 72 k-points): 39 s on 16 vCPUs (AMD EPYC)."]}}